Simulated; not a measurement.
{"formula": "LiBa2CoH6", "space_group": "P-3m1", "property": "band gap", "method": {"name": "HSE06, without phonons or spin–orbit coupling", "program": "dft", "known_error": "In our tests on 44 magnetic insulators of 3d metals, HSE06 missed the measured gap, mostly an edge of absorption, by 0.7 eV on average, and was usually too wide."}, "notes": ["Whether the gap is direct is judged in the zone of the magnetic cell, which is twice as large as the crystal's primitive cell and folds its bands.", "HSE06 can open a false gap in a magnetic chalcogenide, pnictide or intermetallic compound of V, Cr, Fe, Co or Ni that is really a metal, or make a real gap far too wide: in one of our tests three times the measured one.", "The remaining notes are on the crystal's structure and ground state.", "r²SCAN can choose the wrong magnetic order, or give one to a crystal that really has none.", "r²SCAN puts the magnetic metals Cr, Fe and Co too low in energy beside many of their compounds, so this crystal's energy above the hull may be too high."], "caution": "The crystal's structure or ground state is in some doubt; see the notes after the results.", "values": {"band_gap_eV": 1.6, "gap_type": "indirect", "least_direct_gap_eV": 1.74}, "structure": {"cell": {"a": 5.563, "c": 4.706}, "sites": [["Li", "1a", 0, 0, 0], ["Ba", "2d", "1/3", "2/3", 0.2586], ["Co", "1b", 0, 0, 0.5], ["H", "6i", 0.1501, 0.8499, 0.721]], "relaxed_in": "r²SCAN", "starting_structure": "a calculated one from the Alexandria database"}, "ground_state": {"method": "r²SCAN", "program": "dft", "energy_above_hull_meV_per_atom": 25, "band_gap_eV": 0.94, "magnetic_order": "antiferromagnetic"}, "notes_on_the_results": {"notes": ["The remaining notes are on the crystal's structure and ground state.", "A non-collinear magnetic order, of which none was calculated, is likely to be lower."]}, "run_times": {"this_property": ["HSE06 single point with band energies (20 atoms, 36 k-points, bands at 6 k-points, spin-polarised): 52 s on 16 vCPUs (Intel Xeon)."]}}